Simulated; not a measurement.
{"material": "amorphous SiO₂/largely crystalline HfO₂ with an oxide layer of 50% Cs and 50% Hg", "family": "dipole layers between amorphous silica and largely crystalline hafnia", "design": {"dopant": "Hg", "codopant": "Cs", "share": 50}, "added_cations_1e14_per_cm2": {"Cs": 3.63, "Hg": 3.63}, "method": "Learned potentials made this structure. NEP89 quenched the two films, and PET-MAD relaxed them, and then, with every mass set to 25 u, melted the middle of the stack at 5000 K, held it at 3200 K for 4.5 ps, cooled it to 1400 K in 9 ps and then to 100 K, and relaxed it. r²SCAN at 500 eV (PAW, Γ point, dipole correction) then relaxed it for up to 12 steps, towards 0.12 eV/Å. Atoms tagged 0 stayed where the potentials put them, and those tagged 2 moved as one body. The undoped stacks' and crystalline oxides' values were calculated beforehand in the DFT code, with the same PAW files. A threshold shift is the vacuum step of a blank, which is the same stack with a layer of HfO₂, less this stack's.", "check_against_measurements": "This method missed its check: for six elements, differences between mean shifts were 0.32 V off, where 0.25 was allowed and predicting no change gives 0.44. That supports a large change's direction, and not its size. The other quantities are unchecked. No measured shift was compared for Cs. No measured shift was compared for Hg.", "limits": "There is no silicon channel, gate metal or fixed charge, and the layer was put at the interface by hand. The potentials have no explicit long-range electrostatics. PET-MAD's energies favour large dipoles more than r²SCAN's do, so it probably exaggerates differences between layers. The slab's free faces can set its gap. The melt's height is fixed by an assumed volume for each oxide, which the added thickness mostly repeats.", "note": "This is one small glass. Its step scatters from glass to glass by 0.6 to 1.2 V, depending on the layer, so only the mean of many is a prediction. A state's shares are as the DFT code divides it among the atoms, and another division would give other shares.", "zero_of_the_shifts": "The blank only adds HfO₂ to HfO₂, which should shift nothing, yet its vacuum step lies 0.26 ± 0.05 V from that of the stack with no layer, for an unknown cause. So the zero of these shifts is unsure by about that much, and those from the blank were mostly more negative than the measured ones.", "threshold_shift_of_all_cells_V": {"mean": -1.656, "standard_error": 0.107, "cells": 99, "mean_from_the_stack_with_no_layer": -1.392}, "left_out_of_the_mean_because": "the gap was under 0.2 eV", "r2SCAN": {"vacuum_step_hafnia_less_silica_eV": 2.068, "slab_gap_eV": 0.056, "highest_filled_state_shares": {"Si": 0.01, "O": 0.82, "Hf": 0.03, "Cs": 0.0, "Hg": 0.14}, "lowest_empty_state_shares": {"Si": 0.02, "O": 0.61, "Hf": 0.02, "Cs": 0.01, "Hg": 0.34}, "threshold_shift_V": -3.863, "largest_force_left_eV_per_angstrom": 0.11, "dopants": {"Cs": {"effective_coordination_number": 4.93, "oxygen_bond_angstrom": 3.058, "share_of_its_oxygens_on_Si": 0.68, "share_of_its_oxygens_on_Hf": 0.42}, "Hg": {"effective_coordination_number": 2.36, "oxygen_bond_angstrom": 2.117, "share_of_its_oxygens_on_Si": 0.62, "share_of_its_oxygens_on_Hf": 0.38}}, "Si_O_Si_bridges": 43, "oxygens_on_one_Si": 9, "O_O_bonds": 0}, "structure_from_the_learned_potentials": {"cell_angstrom": [10.5, 10.5, 30.0], "elements": "Si O O Si O O Si O O O O O O O O O O O Si Si O Si O O O O Si Si O O Si O O Si Si O Si O Si Si O O O O Si Si O O O O O O O Si Si O O O Si Si Si O O Si O O O Si O O O Si O O O O Hf O O O O Hf O O O O Hf O O O O O O Hf O Hf O O Hf O O O O Hf Hf Hf Hf Hf O Hf Hf Hf Hf O Hf Hf Hf O Hf O O O O Hf O Hf O O O O O O O O O O Hf O O Hf O Hf O O Cs Cs O Cs O O Cs Hg O O Hg Hg Hg O", "tags": "00100110100011011001000010011011101100100111100001101101110010010111010111121121111211222212122221221222112121112122112211122111221212221122211211111111111111", "positions_angstrom": [[9.808, 4.388, 6.19], [6.827, 3.411, 7.984], [7.327, 9.755, 11.277], [0.954, 9.727, 6.638], [6.502, 7.398, 5.642], [4.726, 6.585, 10.185], [2.956, 4.46, 9.302], [2.878, 5.903, 8.546], [8.455, 7.626, 9.986], [0.759, 0.532, 5.652], [5.803, 4.938, 6.194], [9.678, 7.114, 7.646], [5.046, 4.89, 12.426], [3.279, 1.766, 11.654], [9.866, 4.404, 7.805], [3.254, 8.501, 9.353], [0.763, 1.722, 12.095], [4.779, 7.23, 7.479], [6.358, 0.833, 6.626], [8.705, 0.154, 11.253], [8.28, 4.0, 5.796], [10.03, 7.358, 6.082], [0.396, 3.266, 5.698], [7.738, 0.859, 7.524], [6.46, 3.967, 10.548], [0.888, 8.255, 5.956], [6.811, 3.658, 6.388], [8.238, 8.338, 11.496], [1.965, 9.969, 11.218], [4.859, 0.7, 7.342], [0.006, 3.389, 8.874], [3.332, 6.854, 12.547], [5.654, 2.132, 12.324], [3.263, 0.778, 7.776], [5.814, 3.224, 9.268], [2.966, 4.819, 10.881], [3.914, 7.117, 8.822], [10.159, 9.804, 7.66], [4.805, 1.312, 11.236], [6.037, 6.415, 6.837], [4.265, 3.652, 8.803], [8.062, 7.318, 12.644], [5.523, 1.71, 9.809], [1.576, 3.631, 8.982], [4.1, 5.851, 11.544], [0.844, 1.93, 6.502], [7.196, 6.24, 7.996], [6.655, 10.052, 5.645], [10.175, 5.834, 5.516], [2.439, 0.125, 13.654], [9.834, 3.116, 10.256], [2.39, 1.992, 7.066], [9.608, 9.356, 11.707], [2.074, 0.825, 12.225], [7.415, 8.677, 6.039], [8.754, 1.546, 12.073], [10.052, 4.02, 12.712], [3.081, 0.701, 9.339], [9.21, 0.554, 8.171], [8.287, 7.394, 8.414], [9.953, 2.671, 11.914], [6.299, 2.237, 5.781], [8.869, 8.301, 5.395], [3.247, 9.847, 10.235], [10.222, 1.77, 7.702], [7.284, 3.772, 13.273], [4.599, 10.158, 11.117], [6.186, 3.713, 12.186], [7.6, 8.695, 7.681], [9.122, 0.571, 9.734], [2.43, 9.941, 7.306], [8.047, 4.966, 17.159], [2.261, 0.784, 18.726], [6.153, 0.124, 20.971], [6.25, 7.858, 20.505], [6.214, 9.043, 24.594], [4.446, 6.718, 20.367], [2.576, 9.026, 16.728], [2.716, 9.045, 24.596], [9.734, 5.66, 20.964], [9.672, 0.45, 20.935], [2.358, 4.332, 19.26], [8.11, 5.986, 15.885], [4.461, 6.64, 22.592], [10.3, 0.963, 18.571], [2.668, 0.024, 20.981], [4.459, 2.642, 24.168], [9.713, 6.604, 24.553], [0.963, 9.364, 22.783], [2.713, 3.791, 24.605], [2.789, 7.96, 20.556], [6.21, 1.349, 24.539], [8.164, 8.268, 18.78], [2.713, 10.48, 23.062], [0.955, 1.394, 22.583], [6.215, 10.48, 23.066], [4.459, 1.389, 22.582], [7.886, 5.693, 18.633], [9.714, 10.484, 23.069], [9.714, 9.047, 24.601], [9.667, 8.184, 20.799], [4.464, 9.362, 22.777], [7.963, 1.393, 22.587], [4.465, 7.896, 24.172], [9.559, 9.632, 19.325], [8.134, 6.829, 20.408], [0.96, 2.642, 24.173], [0.24, 2.722, 17.529], [6.208, 3.791, 24.596], [1.113, 1.446, 20.266], [6.286, 9.248, 19.013], [7.72, 1.523, 20.469], [7.966, 7.896, 24.173], [0.852, 8.764, 18.966], [6.211, 5.231, 23.072], [2.712, 5.231, 23.078], [4.292, 1.243, 20.434], [2.018, 3.613, 17.373], [0.964, 7.898, 24.178], [9.711, 1.352, 24.543], [4.48, 7.971, 18.671], [2.899, 2.688, 20.474], [4.41, 5.063, 19.046], [9.713, 5.234, 23.079], [7.966, 6.642, 22.591], [0.914, 6.998, 20.489], [5.798, 2.514, 20.123], [7.751, 0.258, 18.939], [7.964, 4.116, 22.786], [7.967, 9.365, 22.78], [2.685, 5.499, 21.008], [2.713, 6.603, 24.549], [9.295, 3.95, 16.989], [2.709, 1.349, 24.534], [0.962, 4.118, 22.791], [6.216, 6.6, 24.543], [2.822, 9.319, 19.009], [4.648, 0.005, 18.873], [4.458, 4.113, 22.781], [7.961, 2.645, 24.173], [9.71, 3.793, 24.605], [6.403, 4.204, 19.28], [6.638, 4.11, 17.209], [0.959, 6.645, 22.595], [0.472, 6.495, 11.393], [8.824, 8.601, 15.435], [6.331, 5.412, 20.906], [7.366, 1.672, 15.691], [6.464, 9.355, 16.846], [0.097, 1.577, 15.849], [4.162, 5.336, 16.011], [3.114, 8.722, 13.303], [8.133, 3.198, 19.642], [0.604, 3.225, 19.561], [8.82, 5.05, 14.171], [1.379, 0.116, 16.256], [4.565, 9.242, 16.357], [1.264, 5.948, 18.887]]}, "structure_after_r2SCAN": {"cell_angstrom": [10.5, 10.5, 30.0], "elements": "Si O O Si O O Si O O O O O O O O O O O Si Si O Si O O O O Si Si O O Si O O Si Si O Si O Si Si O O O O Si Si O O O O O O O Si Si O O O Si Si Si O O Si O O O Si O O O Si O O O O Hf O O O O Hf O O O O Hf O O O O O O Hf O Hf O O Hf O O O O Hf Hf Hf Hf Hf O Hf Hf Hf Hf O Hf Hf Hf O Hf O O O O Hf O Hf O O O O O O O O O O Hf O O Hf O Hf O O Cs Cs O Cs O O Cs Hg O O Hg Hg Hg O", "tags": "00100110100011011001000010011011101100100111100001101101110010010111010111121121111211222212122221221222112121112122112211122111221212221122211211111111111111", "positions_angstrom": [[9.808, 4.388, 6.19], [6.827, 3.411, 7.984], [7.424, 9.741, 11.322], [0.954, 9.727, 6.638], [6.502, 7.398, 5.642], [4.811, 6.54, 10.09], [2.978, 4.485, 9.345], [2.878, 5.903, 8.546], [8.485, 7.62, 9.97], [0.759, 0.532, 5.652], [5.803, 4.938, 6.194], [9.678, 7.114, 7.646], [5.144, 4.944, 12.403], [3.357, 1.819, 11.555], [9.866, 4.404, 7.805], [3.301, 8.509, 9.369], [0.849, 1.749, 11.913], [4.779, 7.23, 7.479], [6.358, 0.833, 6.626], [8.793, 0.148, 11.264], [8.28, 4.0, 5.796], [10.03, 7.358, 6.082], [0.396, 3.266, 5.698], [7.738, 0.859, 7.524], [6.481, 4.017, 10.491], [0.888, 8.255, 5.956], [6.811, 3.658, 6.388], [8.344, 8.33, 11.486], [2.084, 9.974, 11.299], [4.859, 0.7, 7.342], [0.014, 3.467, 8.938], [3.509, 7.059, 12.381], [5.731, 2.189, 12.281], [3.263, 0.778, 7.776], [5.815, 3.244, 9.261], [3.034, 4.862, 10.907], [3.914, 7.117, 8.822], [10.159, 9.804, 7.66], [4.877, 1.347, 11.211], [6.037, 6.415, 6.837], [4.265, 3.652, 8.803], [8.206, 7.311, 12.635], [5.586, 1.722, 9.771], [1.586, 3.663, 9.017], [4.2, 5.92, 11.522], [0.844, 1.93, 6.502], [7.196, 6.24, 7.996], [6.655, 10.052, 5.645], [10.175, 5.834, 5.516], [2.553, 0.381, 13.675], [9.801, 3.187, 10.291], [2.39, 1.992, 7.066], [9.721, 9.346, 11.627], [2.172, 0.89, 12.227], [7.415, 8.677, 6.039], [8.856, 1.518, 12.106], [10.204, 4.0, 12.766], [3.11, 0.666, 9.33], [9.21, 0.554, 8.171], [8.287, 7.394, 8.414], [10.026, 2.676, 11.939], [6.299, 2.237, 5.781], [8.869, 8.301, 5.395], [3.317, 9.843, 10.284], [10.222, 1.77, 7.702], [7.478, 3.816, 13.088], [4.706, 10.194, 11.088], [6.272, 3.768, 12.132], [7.6, 8.695, 7.681], [9.116, 0.593, 9.728], [2.43, 9.941, 7.306], [7.968, 5.076, 16.932], [1.952, 0.913, 18.365], [6.04, 0.248, 20.658], [6.082, 8.008, 20.268], [6.084, 9.176, 24.313], [4.312, 6.851, 20.113], [2.432, 9.163, 16.53], [2.586, 9.179, 24.315], [9.606, 5.799, 20.659], [9.555, 0.61, 20.651], [2.259, 4.488, 18.958], [8.065, 6.089, 15.652], [4.33, 6.773, 22.311], [10.169, 1.085, 18.293], [2.532, 0.191, 20.642], [4.329, 2.775, 23.887], [9.582, 6.737, 24.272], [0.832, 9.498, 22.502], [2.582, 3.924, 24.324], [2.658, 8.093, 20.299], [6.08, 1.482, 24.258], [7.991, 8.417, 18.571], [2.583, 10.613, 22.781], [0.825, 1.528, 22.302], [6.084, 10.614, 22.785], [4.328, 1.523, 22.301], [7.778, 5.834, 18.371], [9.584, 10.617, 22.788], [9.584, 9.181, 24.32], [9.53, 8.331, 20.563], [4.333, 9.496, 22.496], [7.833, 1.526, 22.306], [4.334, 8.029, 23.891], [9.425, 9.737, 19.092], [7.996, 6.964, 20.172], [0.83, 2.775, 23.892], [0.195, 2.836, 17.234], [6.077, 3.924, 24.314], [0.963, 1.608, 20.028], [6.138, 9.434, 18.837], [7.622, 1.684, 20.19], [7.835, 8.03, 23.892], [0.702, 8.865, 18.712], [6.081, 5.364, 22.791], [2.581, 5.365, 22.797], [4.211, 1.405, 20.214], [1.949, 3.747, 17.063], [0.833, 8.031, 23.897], [9.58, 1.485, 24.262], [4.345, 8.149, 18.403], [2.795, 2.794, 20.116], [4.301, 5.219, 18.749], [9.582, 5.367, 22.798], [7.836, 6.776, 22.31], [0.768, 7.11, 20.21], [5.697, 2.648, 19.806], [7.655, 0.422, 18.65], [7.833, 4.25, 22.505], [7.837, 9.498, 22.499], [2.557, 5.618, 20.708], [2.583, 6.736, 24.268], [9.221, 4.061, 16.736], [2.578, 1.482, 24.253], [0.832, 4.251, 22.51], [6.086, 6.734, 24.262], [2.662, 9.45, 18.784], [4.427, 0.194, 18.591], [4.328, 4.247, 22.5], [7.831, 2.778, 23.892], [9.58, 3.926, 24.324], [6.275, 4.354, 19.006], [6.556, 4.232, 16.936], [0.828, 6.778, 22.314], [0.711, 6.71, 11.94], [8.772, 8.701, 15.438], [6.199, 5.554, 20.62], [7.305, 1.736, 15.604], [6.361, 9.507, 16.672], [0.004, 1.719, 15.537], [4.055, 5.413, 15.725], [3.759, 8.916, 13.618], [8.024, 3.353, 19.369], [0.506, 3.364, 19.248], [8.971, 5.072, 14.119], [1.272, 0.222, 15.898], [4.458, 9.306, 16.208], [1.148, 6.088, 18.584]]}, "run_times": ["melt and quench of 2 cells with the learned potential PET-MAD, 64 runs (158 atoms): 2,548 to 8,130 s each on 4 vCPUs (AMD EPYC, Intel Xeon).", "r²SCAN relaxation, 119 runs (158 atoms): 164 to 1,508 s each on 16 vCPUs (AMD EPYC, Intel Xeon).", "HSE06 single point, 3 runs (158 atoms): 474 to 675 s each on 16 vCPUs (AMD EPYC)."]}